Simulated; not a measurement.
{"formula": "C13H14N2O4S2", "space_group": "P2_1", "property": "Bader charges", "method": {"name": "r²SCAN+rVV10, with Bader's analysis of the density", "program": "our DFT code", "known_error": "In our tests on over 100 crystals, our DFT code's and VASP's mean charges of an element differed by 0.01 e in the median, and by about 0.3 e at most, in perchlorates, where our DFT code's match a calculation with all the electrons."}, "notes": ["Sites are numbered by element in the order of the structure's list, and are given only where an element's atoms differ by 0.05 e or more.", "A Bader charge is not an oxidation state: in a salt it's usually smaller, and in an alloy it also counts how the atoms share the space.", "Our own script averages the atoms' charges, and gives any maximum of the density on a bond between two like atoms of a non-metal or metalloid to those atoms.", "The remaining notes are on the crystal's structure and ground state.", "In a crystal of molecules, the gap in r²SCAN+rVV10 was typically 35 to 45% narrower than by G₀W₀ in our tests."], "values": {"mean_charges_e": {"C": -0.05, "H": 0.19, "O": -1.4, "N": -1.43, "S": 3.19}, "charges_of_unlike_sites_e": {"C1": -0.01, "C2": -0.03, "C3": -0.03, "C4": -0.02, "C5": -0.01, "C6": 0.02, "C7": -0.02, "C8": -0.02, "C9": -0.03, "C10": -0.22, "C11": -0.21, "C12": -0.03, "C13": -0.01, "H1": 0.07, "H2": 0.09, "H3": 0.06, "H4": 0.08, "H5": 0.04, "H6": 0.14, "H7": 0.05, "H8": 0.08, "H9": 0.06, "H10": 0.47, "H11": 0.1, "H12": 0.48, "H13": 0.48, "H14": 0.5}, "mean_basin_volumes_Å3": {"C": 10.8, "H": 5.5, "O": 18.1, "N": 16.4, "S": 5.6}}, "structure": {"cell": {"a": 10.647, "b": 5, "c": 12.613, "beta": 91.15}, "sites": [["C", "2a", 0.0144, 0, 0.3488], ["C", "2a", 0.0262, 0.7213, 0.7096], ["C", "2a", 0.0729, 0.3589, 0.5917], ["C", "2a", 0.1145, 0.783, 0.1519], ["C", "2a", 0.1474, 0.6388, 0.0627], ["C", "2a", 0.1493, 0.9131, 0.3455], ["C", "2a", 0.1509, 0.8014, 0.7097], ["C", "2a", 0.1826, 0.757, 0.2471], ["C", "2a", 0.1979, 0.4376, 0.5897], ["C", "2a", 0.2356, 0.6595, 0.649], ["C", "2a", 0.2493, 0.465, 0.0689], ["C", "2a", 0.2843, 0.5806, 0.2514], ["C", "2a", 0.3181, 0.4342, 0.163], ["H", "2a", 0.0404, 0.3327, 0.2439], ["H", "2a", 0.0327, 0.9107, 0.1473], ["H", "2a", 0.0424, 0.1854, 0.5467], ["H", "2a", 0.0942, 0.6612, -0.011], ["H", "2a", 0.1735, 0.7929, 0.4154], ["H", "2a", 0.1816, 0.9727, 0.7559], ["H", "2a", 0.2105, 0.0899, 0.3491], ["H", "2a", 0.2652, 0.3251, 0.544], ["H", "2a", 0.3374, 0.5553, 0.3252], ["H", "2a", 0.3661, 0.6814, 0.8833], ["H", "2a", 0.3965, 0.2972, 0.1683], ["H", "2a", 0.4641, 0.4026, 0.7239], ["H", "2a", 0.4819, 0.5025, 0.94], ["H", "2a", 0.5023, 0.4219, 0.5923], ["O", "2a", 0.1894, 0.2813, 0.8828], ["O", "2a", 0.3644, 0.0597, 0.9832], ["O", "2a", 0.409, 0.9517, 0.7349], ["O", "2a", 0.415, 0.8804, 0.5409], ["N", "2a", 0.3998, 0.4929, 0.8963], ["N", "2a", 0.4854, 0.5216, 0.6611], ["S", "2a", 0.297, 0.3003, 0.953], ["S", "2a", 0.3922, 0.7744, 0.6455]], "relaxed_in": "r²SCAN+rVV10", "starting_structure": "a measured one from the Crystallography Open Database"}, "ground_state": {"method": "r²SCAN+rVV10", "program": "our DFT code", "energy_above_hull_meV_per_atom": 219, "magnetic_order": "none"}, "run_times": {"this_property": ["Our DFT code, r²SCAN+rVV10 single point with Bader charges (70 atoms, 72 k-points): 2.1 min on 16 vCPUs (Intel Xeon)."]}}